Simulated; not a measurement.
{"material": "P6/mmm YSi₂(10-11) on P6₃/mmc ZrNi₃(10-10)", "family": "joints between two conductors", "design": {"substrate": "ZrNi3", "film": "YSi2 P6/mmm", "fit": 1}, "method": "One abrupt interface between two stoichiometric slabs in vacuum, at 0 K, with the film strained to the substrate. Indices are on the axes of each space group's standard setting. Each crystal was relaxed beforehand in r²SCAN+rVV10 in VASP. The learned potential PET-MAD ranked its faces and endings, and with D3 chose the arrangement, and but for magnetic metals and some other magnets set the film's thinning and inner displacements and each slab's far face, which DFT holds as they are. r²SCAN+rVV10 in our DFT code (PAW, 480 eV, dipole correction) relaxed up to 6 Å on each side of the interface, and the same atoms of each slab alone, for up to three pairs of endings. The values are those of the pair with the highest work of separation less the cost of its two cuts, which is the potential's less what the bare slabs gain in DFT.", "check_against_measurements": {"summary": "The works were compared with published values for 30 pairs. The 6 pairs of solid elements, whose values rest on estimated surface energies, were 0.27 J/m² off (root mean square), but the 24 of a metal on a carbide, nitride or boride, mostly measured as liquid drops and then raised by 28% (the median by which the solid metals' calculated surface energies exceed their liquids' measured surface tensions), were 1.3 J/m² too high on average, and their differences hardly beat predicting none (1.15 against 1.26 J/m²). The work functions of 41 faces, nearly all of elements, were 0.31 eV off, and 0.11 eV too low on average. Works between other compounds, and the distance, are unchecked. About a fifth of the library was added after this comparison: most of its magnets, ordered alloys and semimetals, every crystal of over 24 atoms, and those with Pr, Nd or a noble gas.", "properties": {"work of separation": {"bar": "missed, with an error in a change of 1.18 J/m², against a bar of 0.45 and 1.44 for predicting no change", "least_change_taken_as_resolved": "1.45 J/m²"}, "contact potential": {"bar": "missed, with an error in a change of 0.41 eV, against a bar of 0.30 and 0.82 for predicting no change", "least_change_taken_as_resolved": "0.45 eV"}}}, "warnings": ["Nothing tests how far the two crystals would react in time, or whether this interface could be grown. Other faces, endings or oxygen contents can give very different values."], "substrate": {"formula": "ZrNi3", "space_group": "P6_3/mmc", "lattice_lengths_A": [5.248, 5.248, 4.263], "face": "(10-10)", "cells_in_the_ending": 1, "outer_planes_before_relaxing": "Ni₂, ZrNi at 0.8 Å, ZrNi at 2.4 Å", "on_the_relaxed_bare_face": "each element's outermost atom lies at a depth of 0.0 Å for Ni and 0.8 Å for Zr", "bare_work_function_eV": 4.9}, "film": {"formula": "YSi2", "space_group": "P6/mmm", "lattice_lengths_A": [4.067, 4.067, 3.975], "face": "(10-11)", "cells_in_the_ending": 1, "outer_planes_before_relaxing": "Si, Y at 0.4 Å, Si at 0.9 Å, Si at 2.6 Å", "on_the_relaxed_bare_face": "each element's outermost atom lies at a depth of 0.0 Å for Si and 0.6 Å for Y", "note": "The lattice lengths are the unstrained crystal's, and the bare levels the strained film's.", "bare_work_function_eV": 4.13}, "fit": "2 cells of YSi₂(10-11) on 2 of ZrNi₃(10-10), with [1-210] along [0001], in 44.8 Å² and 78 atoms; the film is strained by +4.8% and −1.2% in the plane and −1.5% along its normal", "values": {"work_of_separation_J_per_m2": 3.34, "shortest_distance_across_A": 2.3, "contact_potential_eV": -0.76}, "standard_errors": {}, "definitions": {"work_of_separation_J_per_m2": "The energy to part the interface into two relaxed slabs, with the film still strained.", "shortest_distance_across_A": "The shortest distance between an atom of the substrate and one of the film.", "contact_potential_eV": "The film's work function less the substrate's, on the bare faces that join."}, "search": ["the learned potential PET-MAD, with D3's dispersion, relaxed 32 placings of 2 pairs of endings, and has a work of separation of 3.62 J/m² for this one", "ZrNi₃ ends, before relaxing and in one cell of its face, in Ni₂, ZrNi at 0.8 Å, ZrNi at 2.4 Å", "YSi₂ ends, before relaxing and in one cell of its face, in Si, Y at 0.4 Å, Si at 0.9 Å, Si at 2.6 Å"], "other_endings": ["in the same DFT with ZrNi₃ ending in ZrNi, Ni₂ at 0.8 Å, Ni₂ at 2.2 Å, ZrNi at 3.0 Å, which ranks 0.37 J/m² behind: contact potential +0.19 eV and work of separation 2.91 J/m², with a bare work function of 3.94 eV for ZrNi₃ and Si–Ni nearest across (its joined cell's furthest atom, of Y, moved 0.33 Å)"], "bonding": "shortest distance across 2.30 Å (Si–Ni, the film's atom first); contacts within 1.17 times their covalent radii and 0.7 Å of both atoms' shortest: Si–Ni 13.4 per nm² at 2.30–2.37 Å, Y–Ni 13.4 per nm² at 2.72–2.96 Å, Si–Zr 4.5 per nm² at 2.79 Å", "structure": {"cell_A": [[4.263, 0.0, 0.0], [0.0, 10.497, 0.0], [0.0, 0.0, 38.4]], "symbols": "Ni Ni Ni Zr Zr Ni Ni Ni Ni Ni Ni Zr Zr Ni Ni Ni Ni Ni Ni Zr Zr Ni Ni Ni Ni Ni Ni Zr Zr Ni Ni Ni Ni Ni Ni Zr Zr Ni Ni Ni Ni Ni Ni Zr Zr Ni Ni Ni Si Y Si Si Y Si Si Y Si Si Y Si Si Y Si Si Y Si Si Y Si Si Y Si Si Y Si Si Y Si", "substrate_atoms": 48, "positions_from_the_learned_potential_A": [[1.07, 1.23, 6.69], [1.07, 4.02, 6.69], [3.2, 0.0, 7.3], [3.2, 2.62, 7.39], [1.07, 5.25, 8.88], [1.07, 2.62, 9.02], [3.2, 1.41, 9.72], [3.2, 3.84, 9.72], [1.07, 3.85, 11.13], [1.07, 1.4, 11.13], [3.2, 2.62, 11.83], [3.2, 0.0, 11.93], [1.07, 2.62, 13.45], [1.07, 0.0, 13.55], [3.19, 4.02, 14.26], [3.2, 1.23, 14.26], [1.07, 1.22, 15.67], [1.05, 4.03, 15.68], [3.16, 5.24, 16.36], [3.18, 2.61, 16.51], [0.99, 5.34, 18.01], [0.97, 2.68, 18.12], [3.15, 1.42, 19.01], [3.06, 3.94, 18.72], [1.07, 6.48, 6.69], [1.07, 9.27, 6.69], [3.2, 5.25, 7.3], [3.2, 7.87, 7.39], [1.07, 0.0, 8.88], [1.07, 7.87, 9.02], [3.2, 6.66, 9.72], [3.2, 9.08, 9.72], [1.07, 9.1, 11.13], [1.07, 6.65, 11.13], [3.2, 7.87, 11.83], [3.2, 5.25, 11.93], [1.07, 7.87, 13.45], [1.07, 5.25, 13.55], [3.2, 9.27, 14.26], [3.19, 6.47, 14.25], [1.06, 6.46, 15.66], [1.08, 9.28, 15.68], [3.23, 10.49, 16.36], [3.22, 7.86, 16.51], [1.14, 0.09, 18.01], [1.16, 7.93, 18.11], [3.24, 6.67, 19.02], [3.33, 9.18, 18.73], [4.25, 4.49, 31.71], [2.11, 6.7, 31.06], [2.12, 3.69, 30.9], [4.25, 7.52, 28.98], [4.24, 4.5, 28.58], [2.12, 6.79, 28.18], [2.12, 5.22, 26.42], [4.25, 7.47, 26.01], [4.25, 4.48, 25.59], [0.02, 2.94, 23.83], [2.17, 5.22, 23.42], [4.22, 7.45, 23.02], [0.05, 6.09, 21.08], [1.94, 8.32, 20.89], [2.25, 5.14, 20.48], [2.12, 9.74, 31.71], [4.25, 1.45, 31.06], [4.25, 8.94, 30.9], [2.12, 2.27, 28.98], [2.11, 9.75, 28.58], [4.25, 1.54, 28.18], [4.25, 10.47, 26.42], [2.11, 2.22, 26.01], [2.11, 9.73, 25.59], [2.09, 8.19, 23.83], [4.19, 10.47, 23.42], [2.15, 2.2, 23.02], [2.06, 0.84, 21.07], [0.16, 3.07, 20.9], [4.12, 10.4, 20.48]], "relaxed_positions_A": [[1.07, 1.23, 6.69], [1.07, 4.02, 6.69], [3.2, 0.0, 7.3], [3.2, 2.62, 7.39], [1.07, 5.25, 8.88], [1.07, 2.62, 9.02], [3.2, 1.41, 9.72], [3.2, 3.84, 9.72], [1.07, 3.85, 11.13], [1.07, 1.4, 11.13], [3.2, 2.62, 11.83], [3.2, 0.0, 11.93], [1.07, 2.62, 13.45], [1.07, 0.0, 13.55], [3.19, 4.02, 14.26], [3.2, 1.22, 14.26], [1.07, 1.22, 15.67], [1.04, 4.03, 15.69], [3.16, 5.24, 16.36], [3.18, 2.61, 16.5], [1.0, 5.34, 18.01], [0.97, 2.69, 18.07], [3.12, 1.43, 19.01], [3.06, 3.94, 18.75], [1.07, 6.48, 6.69], [1.07, 9.27, 6.69], [3.2, 5.25, 7.3], [3.2, 7.87, 7.39], [1.07, 0.0, 8.88], [1.07, 7.87, 9.02], [3.2, 6.66, 9.72], [3.2, 9.08, 9.72], [1.07, 9.1, 11.13], [1.07, 6.65, 11.13], [3.2, 7.87, 11.83], [3.2, 5.25, 11.93], [1.07, 7.87, 13.45], [1.07, 5.25, 13.55], [3.2, 9.27, 14.26], [3.2, 6.47, 14.26], [1.06, 6.46, 15.67], [1.09, 9.28, 15.69], [3.23, 10.49, 16.36], [3.21, 7.85, 16.5], [1.13, 0.09, 18.01], [1.16, 7.94, 18.07], [3.27, 6.68, 19.02], [3.33, 9.18, 18.75], [4.26, 4.43, 31.7], [2.12, 6.65, 31.04], [2.13, 3.63, 30.88], [4.26, 7.46, 28.97], [4.25, 4.44, 28.56], [2.13, 6.73, 28.16], [2.13, 5.16, 26.4], [4.25, 7.42, 25.99], [4.25, 4.42, 25.57], [0.03, 2.94, 23.79], [2.21, 5.22, 23.44], [4.2, 7.47, 23.02], [0.05, 6.1, 21.07], [1.91, 8.31, 20.9], [2.25, 5.18, 20.5], [2.13, 9.68, 31.7], [4.26, 1.4, 31.04], [4.26, 8.88, 30.88], [2.13, 2.21, 28.97], [2.12, 9.69, 28.56], [4.26, 1.48, 28.16], [4.26, 10.41, 26.4], [2.12, 2.17, 25.99], [2.12, 9.67, 25.57], [2.08, 8.19, 23.79], [4.17, 10.47, 23.44], [2.18, 2.22, 23.02], [2.07, 0.85, 21.07], [0.21, 3.07, 20.9], [4.14, 10.43, 20.5]], "largest_force_eV_per_A": 0.019}, "run_times": ["structure search with the learned potential PET-MAD and D3 (78 atoms): 105 s on 16 vCPUs (Intel Xeon).", "r²SCAN+rVV10 relaxation of a slab in our DFT code, 5 runs (30 to 78 atoms): 50 to 184 s each on 16 vCPUs (AMD EPYC, Intel Xeon).", "r²SCAN+rVV10 single point of a slab in our DFT code, 5 runs (30 to 78 atoms): 36 to 467 s each on 16 vCPUs (Intel Xeon)."]}